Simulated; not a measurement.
{"formula": "Cu2ZnGeS4", "space_group": "I-4", "property": "the gap in a hybrid made for molecules, with unscreened exchange at long range", "method": {"name": "a long-range corrected hybrid, starting from the crystal as relaxed in r²SCAN", "program": "dft", "settings": {"hybrid": "CAM-B3LYP"}, "run_in": "CAM-B3LYP", "as_run": ["The DFT code calculated the crystal as relaxed in r²SCAN, with no atom moved, in CAM-B3LYP, which has 19% exact exchange at short range and 65% at long range, with parameters fitted to molecules."], "in_general": "CAM-B3LYP (Yanai et al., 2004) and LC-ωPBE (Vydrov and Scuseria, 2006) lack a crystal's screening. Spin–orbit coupling and zero-point motion are left out. Allowing for those, in our tests CAM-B3LYP's gaps were 1 to 3 eV too wide in semiconductors and main-group oxides, and LC-ωPBE's 4 to 5, reaching 5 and 7 with partly filled d shells. CAM-B3LYP was within about 1 eV in alkali halides and alkaline-earth fluorides. The DFT code gives the levels and the moments. Our own scripts find the band edges, taking levels between the k-mesh's points from a like hybrid of shorter range."}, "notes": ["The DFT code calculated the crystal as relaxed in r²SCAN, with no atom moved, in CAM-B3LYP, which has 19% exact exchange at short range and 65% at long range, with parameters fitted to molecules."], "values": {"band_gap_by_CAM-B3LYP_in_eV": 4.62}, "structure": {"cell": {"a": 5.308, "c": 10.526}, "sites": [["Cu", "2a", 0, 0, 0], ["Cu", "2c", 0, 0.5, 0.25], ["Zn", "2b", 0, 0, 0.5], ["Ge", "2d", 0, 0.5, 0.75], ["S", "8g", 0.2423, 0.2501, 0.8729]], "relaxed_in": "r²SCAN", "starting_structure": "a calculated one from the Materials Cloud three-dimensional crystals database, as copied in the data set Massive Atomic Diversity"}, "notes_on_the_results": {"notes": ["Band gap (CAM-B3LYP): 4.62 eV, direct, at Γ. r²SCAN's own gap is 1.02 eV, and direct."]}, "run_times": {"this_calculation": ["CAM-B3LYP single point (8 atoms, 5×5×5 k-mesh): 83 s on 16 vCPUs (Intel Xeon).", "The DFT code, double-range-separated hybrid single point with band energies (8 atoms, 5×5×5 k-mesh, bands at 3 k-points): 1.7 min on 16 vCPUs (Intel Xeon).", "Together these used 50 vCPU-minutes."]}}